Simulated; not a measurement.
{"formula": "Y3BiO6", "space_group": "R-3", "property": "effective masses", "method": {"name": "r²SCAN without spin–orbit coupling or phonons, as the bare bands' conductivity masses, averaged over each edge's carriers at 300 K", "program": "The DFT code and BoltzTraP2 26.3.1"}, "notes": ["A carrier's mass is the harmonic mean over directions.", "The distance to the next band is the least at one k-point, among the states within 0.1 eV of the edge.", "Spin–orbit coupling on its heavy atoms can change the masses markedly.", "Coordinates of k are in the reciprocal axes of the conventional cell.", "The remaining notes are on the crystal's structure and ground state.", "With spin–orbit coupling a gap in r²SCAN is usually too narrow, so it needn't be nearer the real one than the gap without."], "caution": "Some of these results are doubtful; see the notes after them.", "structure": {"cell": {"a": 9.685, "c": 11.482}, "sites": [["Y", "18f", 0.0384, 0.2647, 0.2102], ["Bi", "3a", 0, 0, 0], ["Bi", "3b", 0, 0, 0.5], ["O", "18f", 0.023, 0.2253, 0.4017], ["O", "18f", 0.028, 0.1892, 0.8623]], "relaxed_in": "r²SCAN", "starting_structure": "a calculated one from the Alexandria database"}, "values": {"electron_mass_mₑ": 4.6, "electron_masses_by_direction_mₑ": {"in the ab plane": 4.3, "along c": 5.6}, "electron_density_of_states_mass_mₑ": 10, "effective_density_of_conduction_states_at_300_K_per_cm3": 7.9e+20, "conduction_bottom_at": "zone-boundary point k = (0.5, 0.5, 0)", "distance_to_the_next_conduction_band_eV": 0.22, "hole_mass_mₑ": 2.5, "hole_masses_by_direction_mₑ": {"in the ab plane": 3.6, "along c": 1.5}, "hole_density_of_states_mass_mₑ": 6.0, "effective_density_of_valence_states_at_300_K_per_cm3": 3.7e+20, "valence_top_at": "near k = (0.04, 0.02, 0.9)", "distance_to_the_next_valence_band_eV": 0.43}, "ground_state": {"method": "r²SCAN", "program": "dft", "energy_above_hull_meV_per_atom": 90, "magnetic_order": "none"}, "notes_on_the_results": {"notes": ["The remaining notes are on the crystal's structure and ground state.", "Without spin–orbit coupling, a wide gap in r²SCAN of an oxide of Bi is typically within about 10% of the measured edge of absorption."], "on_the_method": {"known_error": "We have no test on bands as narrow as its electrons', whose masses depend strongly on the functional, and whose real carriers often hop as small polarons."}}, "run_times": {"this_property": ["r²SCAN single point with band energies, 5 runs (20 atoms, 32 k-points): from 5 s (bands at 35 k-points) to 26 s (bands at 320 k-points) on 16 vCPUs (AMD EPYC), summing to 93 s.", "r²SCAN single point with band energies (20 atoms, 32 k-points, bands at 2 k-points): 9 s on 4 vCPUs (AMD EPYC).", "BoltzTraP2, band interpolation and Boltzmann transport (20 atoms, 4 bands, 507 irreducible k-points): 6 s on 4 vCPUs (AMD EPYC).", "Together these used 26 vCPU-minutes."]}}